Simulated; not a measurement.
{"film": "amorphous In–Ga–Zn oxide (In:Ga:Zn = 3:1:2)", "defect": "one added H", "method": "Plane-wave PAW DFT in VASP 6.6.1, with the potentials In_d, Ga_d_GW, Zn, O and H, at 450 eV, in a periodic amorphous cell of about 72 metal atoms, made self-consistent at the one k-point (¼, ¼, ¼). Each run begins with a rough one in PBEsol, which in a charged cell gives a BRMIX warning, as it starts from neutral atoms. Every run is a single point at a structure that r²SCAN relaxed in our DFT code, in a cell that a learned potential had quenched. A defect's structure is a minimum from a search about one site. It needn't be the lowest there, nor its charge the stable one. The cell has one defect for about 100 O, and a uniform background cancels any charge. Its O are matched to the perfect film's by the least movement, which also names any vacant site, and a distance from the defect is from the nearest of that site and its H. r²SCAN and LAK are meta-GGAs, and HSE06 is a screened hybrid. A quadrupole coupling, as NMR sees it, is C_Q = eQV_zz/h, where V_zz is the largest principal value in size of the electric field gradient at the nucleus, with the atoms at rest and no spin. η is that tensor's asymmetry, from 0 to 1, and near 1 the sign of C_Q means little. Q is 2.85783 for ²H, −25.58 for ¹⁷O, 772 for ¹¹⁵In, 107 for ⁷¹Ga and 122 for ⁶⁷Zn, in mb (Pyykkö, Mol. Phys. 116, 1328, 2018), the last good to 8%. The cores are frozen, so their polarisation is left out. The atoms described are any H, any hydroxyl's O, the nearest metal to any H on metal and, where electrons are trapped, the nearby metal or pair of metals whose spheres gain most s electrons in r²SCAN. Beside an H, those must also match the metals that hold the electrons in our DFT code. If that leaves no O or no metal, the most changed one is added, which is that within 4 Å whose 1s level the defect moves most, up or down. In, Ga and Zn count as bonded to O within 2.65, 2.35 and 2.5 Å, and to H within 2.45, 2.2 and 2.25, and H to O within 1.3.", "film's_making": "The film is modelled by 7 cubic, periodic and stoichiometric cells of 168 atoms, with no surface and no hydrogen of their own. A learned potential cooled each from a melt, at 10 K/ps from 1,900 to 700 K, at no pressure. 1 more of this film's cells was dropped for beginning to crystallise. r²SCAN relaxed the cells to zero pressure, though a cube keeps a shear stress of about 1 GPa, and aged them: it put a vacancy (neutral, and +2) or a proton at each O, or a hydride beside each metal atom, relaxed, undid that and relaxed again, and kept any form that was over 0.04 eV lower with no O–O or metal–metal bond. A wider search can still find lower ones. A sputtered or ALD film isn't made so, and its structure may differ.", "known_errors": "Against PySCF's r²SCAN with all electrons in 11 small molecules, the gradients at In, Ga and Zn were on average 10 to 12% too small with the usual potentials, and 2 to 4% with semicore ones, which free the next s and p shells. With either they were about 4% too small at O, and 3% too large at H. In four cells of amorphous InGaZnO₄, semicore potentials raised In's by 10%, Ga's by 9% and Zn's by 4%. No value here is corrected for that. In five defects' cells with the usual potentials, a cutoff of 600 eV or four k-points moved an element's in r²SCAN by under 1% on average. No larger cell was tried, and no second code has repeated a film.", "lab_check": "Against seven measured couplings of Zn, Ga and O in crystalline oxides and hydroxides, r²SCAN's median miss was 20%, which misses our bar of 15%, LAK's 20% and HSE06's 18%. r²SCAN's were 20 to 26% too small at three Ga, 43% at the one Zn, and up to 17% too large at three O. With semicore potentials, which we tried afterwards, its median miss was 18%. We found none at In or H, or in a film.", "series": "Quadrupole couplings: added H atoms in amorphous In–Ga–Zn oxide (In:Ga:Zn = 3:1:2)", "cell": {"name": "cell 5, site 82", "atoms_with_no_defect": "In36 Ga12 Zn24 O96", "side_Å": 13.01, "film's_density_g/cm³": 6.19}, "charge": "−1", "hydrogen_is": "a hydroxyl", "atoms_within_4_Å_of_the_defect_or_described_below,_by_their_numbers_in_this_cell,_xyz_in_Å": "H 168: 0.00 0.00 0.00; O 101: -0.42 -0.30 -0.82; O 119: 0.37 -1.29 1.58; Ga 42: -0.23 -2.13 -0.92; O 82: 0.71 2.20 -0.87; In 13: -0.78 1.43 -2.13; In 30: 0.00 0.41 2.71; O 128: -1.53 1.66 1.94; O 94: 1.70 1.55 1.98; Zn 68: -1.46 -2.09 1.81; O 145: 3.09 -0.43 -0.45; In 1: 2.42 1.16 -1.68; O 130: 1.40 -2.82 -0.63; O 87: -2.75 1.26 -1.18; In 35: 2.25 -2.26 1.22; O 134: 1.00 0.75 -3.25; O 100: -1.53 -3.13 -0.08; O 122: -0.59 -2.12 -2.77; Zn 54: -2.78 2.23 0.39; O 80: -3.22 -1.27 1.14; In 25: 1.77 3.20 0.65; Zn 71: -3.64 -0.64 -0.71; O 141: -1.66 -0.86 3.43; Zn 50: 0.91 -1.14 -3.66; In 0: 3.65 0.74 1.34; In 34: -2.73 -1.36 -3.12", "about_this_form": ["Its H is bonded as at charge +1, and metals nearby trap the two further electrons. Except in Ga-rich films with no In, such forms nearly always lie over their site's form at +1 in HSE06, even with the Fermi level at the conduction edge.", "The film doesn't go back once this defect is undone, so its changes include a lasting rearrangement."], "nuclei": [{"nucleus": "²H of atom 168", "is": "a hydroxyl's H", "neighbours_(and_how_many_O_each_metal_has)": "nearest O at 0.966 and 2.08 Å; its O has Ga at 1.84 Å (4 O), In at 2.21 Å (6 O)", "C_Q_MHz": {"r²SCAN": 0.294, "LAK": 0.295, "HSE06": 0.297}, "η": {"r²SCAN": 0.04, "LAK": 0.04, "HSE06": 0.04}}, {"nucleus": "¹⁷O of atom 101", "is": "a hydroxyl's O", "neighbours_(and_how_many_O_each_metal_has)": "Ga at 1.84 Å (4 O), In at 2.21 Å (6 O); H at 0.966 Å", "from_the_defect_Å": 0.97, "in_the_perfect_film": "Ga at 1.84 Å (4 O), Zn at 2.00 Å (4 O), In at 2.25 Å (6 O)", "moved_from_there_Å": 1.47, "in_the_perfect_film_in_r²SCAN": {"C_Q_MHz": -3.48, "η": 0.97}, "C_Q_MHz": {"r²SCAN": 6.65, "LAK": 6.48, "HSE06": 6.83}, "η": {"r²SCAN": 0.85, "LAK": 0.97, "HSE06": 0.81}}, {"nucleus": "¹¹⁵In of atom 34", "is": "a metal with a share of the trapped electrons", "neighbours": "O at 2.11, 2.18 and 2.29 Å; nearest metal Zn at 2.67 Å", "from_the_defect_Å": 4.36, "in_the_perfect_film": "O at 2.04, 2.06, 2.07 and 2.19 Å; nearest metal Zn at 3.02 Å", "moved_from_there_Å": 0.55, "s_electrons_gained_in_r²SCAN": 0.22, "in_the_perfect_film_in_r²SCAN": {"C_Q_MHz": 292, "η": 0.47}, "C_Q_MHz": {"r²SCAN": -369, "LAK": -380, "HSE06": -390}, "η": {"r²SCAN": 0.73, "LAK": 0.71, "HSE06": 0.73}}], "other_atoms_within_4_Å": {"columns": "the atom (and its neighbours), its distance from the defect in Å, C_Q in MHz in the perfect film in r²SCAN, the same here in r²SCAN, LAK and HSE06, and η here in r²SCAN", "rows": ["O 119 (In2Zn, was InGaZn) 2.08 -4.24 4.43 4.08 4.65 0.41", "Ga 42 (4 O) 2.33 15.2 16.6 16.8 17.1 0.55", "O 82 (In3) 2.47 5.03 5.22 4.82 5.51 0.43", "In 13 (6 O) 2.68 -203 178 175 189 0.65", "In 30 (5 O) 2.74 176 -192 -190 -205 0.85", "O 128 (In2Zn2) 2.98 2.34 3.09 2.79 3.30 0.07", "O 94 (In3Zn) 3.04 2.27 2.03 1.92 2.13 0.87", "Zn 68 (5 O) 3.13 -8.2 13.3 13.6 13.3 0.13", "O 145 (In3Ga) 3.15 3.68 3.67 3.38 3.90 0.38", "In 1 (6 O) 3.16 -183 -174 -171 -184 0.64", "O 130 (InGaZn) 3.22 3.96 3.36 3.11 3.55 0.62", "O 87 (InZn3) 3.25 1.75 2.69 2.52 2.81 0.31", "In 35 (6 O, was 5 O) 3.42 -301 142 141 149 0.78", "O 134 (In3Zn) 3.48 1.96 2.12 2.07 2.10 0.90", "O 100 (GaZn3) 3.48 -3.87 -3.51 -3.38 -3.66 0.91", "O 122 (In2GaZn, was InZn3) 3.54 -3.11 1.91 1.87 2.04 0.76", "Zn 54 (4 O) 3.58 -27.6 -29.9 -30.1 -31.6 0.34", "O 80 (InGaZn2) 3.65 2.88 2.38 2.36 2.35 0.72", "In 25 (6 O) 3.71 -106 -76 -75 -81 0.71", "Zn 71 (3 O, was 4 O) 3.76 -4.6 15.5 15.9 15.8 0.50", "O 141 (In3Zn) 3.91 -1.80 -1.72 -1.57 -1.85 0.62", "Zn 50 (4 O) 3.94 16.8 20.4 20.9 20.9 0.91", "In 0 (6 O) 3.95 -229 -251 -248 -265 0.41"]}, "run_times": ["r²SCAN ground state, with core levels and field gradients, in VASP, 2 runs (168 to 169 atoms): 627 to 718 s each on 16 vCPUs (AMD EPYC).", "LAK ground state, with core levels and field gradients, in VASP (169 atoms): 889 s on 16 vCPUs (AMD EPYC).", "HSE06 ground state, with core levels and field gradients, in VASP (169 atoms): 2,957 s on 16 vCPUs (Intel Xeon)."]}